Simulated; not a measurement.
{"what": "The least recoil energy that knocks O off a surface, as in sputtering and in the ion step of plasma atomic layer etching", "surface": "amorphous Si₂N₂O with 1.7 NH₂, 3.4 OH and 3.4 NH per nm²", "kick": "It's given to the O atom, along the outward normal.", "series": "Other records change the material, its ending, the modifier, its coverage, the kicked atoms or the angle.", "method": "Born–Oppenheimer molecular dynamics in plane-wave PAW DFT, with r²SCAN in VASP, a cutoff of 400 eV and no dipole correction. It has Γ alone, Gaussian smearing of 0.08 eV, whose free energy it follows, and the PAW files H, N, O and Si.", "search": "The kicked atoms are given one common velocity, and the rest start still, at 0 K. Velocity Verlet moves them on VASP's forces, with no thermostat and a time step that keeps each move under about 0.1 Å. As bonds stretch, the electrons are solved again from spin-polarised starts, and a lower state is taken. A trial near the threshold then goes back to about where that state became the lower. The energy that it still gains is added to the outward motion of the kicked atoms and their ligands. A trial ends once the leading atom has turned back, or has come clear, with whatever it carries, by 2.5 Å more than the covalent radii's sum and at least 4 Å, or by 0.8 Å less once it's over the whole slab and pulled by under 0.2 eV/Å. One that does neither in 1.6 ps or 700 steps, or that nears the slab's next image, counts as not leaving. One that is clear counts as leaving if it has energy to spare. That is its kinetic energy along the normal, less the binding that remains and the numerical drift of the total energy, of which a hot molecule, or one with atoms that weren't kicked, is charged only its rise's share. The binding comes from the slab and the fragment calculated apart, each neutral and as it stands. Kicks are tried until one that takes it off and one that doesn't lie within 6%. That assumes that a stronger kick never does less, which can fail where the atom runs into others or can take them with it. Where that seemed likely, a weaker kick was tried too.", "limits": "This is one site and one direction, and counts only the first flight. What leaves is taken to be neutral, and the electrons stay in their lowest state that was found. Their total spin is free to change, which a real flight may be too quick for, and would then cost more. There are no vibrations, which would spread the threshold, and no spin–orbit coupling, which would lower it for a heavy open-shell atom. It isn't the ion energy at which sputtering begins, since an ion passes on only part of its energy, and that has to be turned outwards.", "check_against_measurements": "Three thresholds in r²SCAN were checked against electron-beam damage. A threshold's largest part is the energy to free an atom, which was checked by 24 elements' cohesive energies, without zero-point or spin–orbit terms. In r²SCAN those are a mean of 0.36 eV (6%) off, and the differences between elements 0.51 eV (25%), of which 94% have the right sign. The three thresholds meet the marks that were set beforehand, and those differences miss theirs, of 20%. Neither check has a surface of this sort, so it's unchecked.", "slab": "H₂₄N₃₈O₁₈Si₃₅, over 118 Å². The slab was cut from a glass that learned NEP potentials quenched from the melt, and that r²SCAN+rVV10 relaxed to zero stress. Its lower part is held, and the cut bonds there are capped with H. The learned PET-MAD-S 1.6 annealed both the glass and the slab's top, and r²SCAN+rVV10 then chose among several forms. This is one patch of 1.2 nm² of one glass, whose sites differ from each other and from other patches'. Its top has tetrahedra that share an edge, which may be unusually reactive. A search found a rearranged form of the unmodified surface that r²SCAN+rVV10 puts 2.60 eV a cell lower, which wasn't used. Its lattice is r²SCAN+rVV10's, from our DFT code. Its free atoms were relaxed in r²SCAN in VASP, to a largest force of 0.03 eV/Å.", "threshold_in_r²SCAN": {"eV": 16.6, "between_eV": [16.17, 17.06], "found": "as the middle of those two kicks, to within 2.7%", "the_O_leaves_just_above_it_as": "O", "ratio_to_the_frozen_removal_energy": 1.74}, "the_kicked_atoms": {"about": "In r²SCAN, before the kick. Bonds are judged by distance, up to 1.25 times the covalent radii's sum, but none is counted between a compound's cations, and only one for an H on a non-metal. Bader's charges scatter by about 0.1 e between like atoms.", "kicked_mass_Da": 16.0, "depth_of_the_O_under_the_highest_atom_Å": 2.79, "bonds_to_the_rest_Å": {"O–Si": [1.63, 1.64]}, "in_the_way": "Going straight, a kicked O would pass 1.65 Å from N 112. They're 2.69 Å apart at rest, and their covalent radii sum to 1.37.", "Bader_charges_e": {"the_kicked_O": -1.64, "mean_of_the_atoms_that_hold_it": {"Si": 3.13}}, "the_slab's_gap_on_these_k_points_eV": 4.48}, "frozen_removal_energy": {"about": "The energy to take the kicked atoms far away with every atom frozen, theirs and the slab's, as single points on the r²SCAN structure. The slab and the free atoms are each neutral, and each the lowest that a few starting spins led to. The other methods start from r²SCAN's electronic states, and only rVV10 has long-range dispersion. Nothing relaxes, so it's more than a desorption energy.", "eV": {"r²SCAN": 9.54, "r²SCAN+rVV10": 9.6, "PBEsol": 9.73, "RPBE": 8.81, "HSE06": 9.32}, "the_methods": "agree that it costs energy", "spread_eV": 0.92, "spread_%_of_r²SCAN's": 9.7, "moments_in_r²SCAN_μB": {"free O": 2, "the slab that is left": 0.0}}, "trials_in_r²SCAN": [{"kick_eV": 13.65, "outcome": "the O turned back", "after_fs": 39, "steps_calculated": 40, "highest_rise_Å": 2.13, "drift_of_the_total_energy_%_of_the_kick": 1.0}, {"kick_eV": 16.17, "outcome": "the O turned back", "after_fs": 168, "steps_calculated": 158, "highest_rise_Å": 3.75, "gained_by_changes_of_spin_state_eV": 0.03, "drift_of_the_total_energy_%_of_the_kick": 0.6}, {"kick_eV": 17.06, "outcome": "O leaves", "after_fs": 59, "steps_calculated": 60, "highest_rise_Å": 4.34, "kinetic_energy_along_the_normal_eV": 2.03, "binding_that_remains_eV": 0.17, "spare_eV": 1.79, "gained_by_changes_of_spin_state_eV": 0.06, "drift_of_the_total_energy_%_of_the_kick": 0.4}], "the_slowest_flight_that_left": {"about": "In r²SCAN, after the kick of 17.06 eV. The rise, the kinetic energy and the pull are along the normal, for the centre of mass of the kicked atoms with any ligands that hung on them, less any that have broken away. Their moment is that within the PAW spheres, which hold only part of it.", "columns": ["fs", "rise_Å", "kinetic_energy_eV", "the_cell's_potential_energy_eV", "pull_back_eV_per_Å", "moment_μB"], "rows": [[3.79, 0.54, 16.02, 1.02, 3.84, 0.0], [7.83, 1.07, 12.73, 3.98, 8.67, 0.0], [11.72, 1.51, 8.38, 7.37, 10.31, 0.0], [17.81, 2.02, 4.3, 9.31, 4.77, 0.16], [25.45, 2.54, 3.34, 9.63, 1.4, 1.12], [33.88, 3.04, 2.73, 10.54, 0.98, 1.28], [43.6, 3.58, 2.31, 11.6, 0.61, 1.37], [52.6, 4.04, 2.11, 11.79, 0.3, 1.43]], "hardest_pull_eV_per_Å": 10.4, "at_a_rise_of_Å": 1.42, "as_O_comes_clear": {"angle_from_the_normal_deg": 20, "kinetic_energy_of_its_sideways_motion_eV": 0.26, "kinetic_energy_of_the_slab_eV": 2.85, "largest_move_of_an_atom_of_the_slab_Å": 1.91}}, "least_energy_of_a_particle_that_could_give_the_kick": {"about": "By the kinematics of one elastic head-on collision, from the r²SCAN threshold. They hold only for one direct hit from behind the atom, as by an electron that has crossed a thin foil, and aren't thresholds for a plasma's ions.", "an_ion_eV": {"He": 25.9, "Ne": 16.8, "Ar": 20.3, "Kr": 30.9, "Xe": 42.9}, "an_electron_keV": 109.0}, "tests_of_the_method": {"The frozen removal energy in r²SCAN on a shifted 2×2 mesh": {"eV": 9.57, "difference_eV": 0.03, "difference_%": 0.3}}, "structure": {"about": "In Å, with atoms counted from 0.", "cell": [[10.922, 0.0, 0.0], [0.068, 10.791, 0.0], [0.0, 0.0, 25.7]], "symbols": ["N", "O", "Si", "N", "N", "Si", "Si", "N", "Si", "N", "Si", "Si", "N", "Si", "N", "Si", "Si", "N", "N", "N", "N", "N", "O", "Si", "O", "O", "Si", "N", "N", "Si", "Si", "N", "Si", "Si", "N", "Si", "Si", "O", "O", "Si", "N", "N", "O", "N", "N", "Si", "O", "N", "N", "Si", "O", "N", "Si", "Si", "Si", "N", "Si", "N", "N", "Si", "N", "Si", "Si", "Si", "N", "N", "N", "O", "O", "N", "O", "Si", "Si", "O", "Si", "Si", "N", "O", "N", "Si", "N", "Si", "N", "Si", "N", "H", "H", "H", "H", "H", "H", "H", "H", "H", "H", "H", "H", "H", "H", "H", "H", "O", "H", "O", "H", "N", "H", "H", "O", "H", "O", "H", "N", "H", "H"], "positions": [[0.896, 10.101, 2.853], [9.733, 1.228, 3.785], [10.594, 10.637, 3.956], [7.094, 8.241, 3.956], [2.712, 3.195, 4.079], [10.137, 7.73, 4.165], [4.576, 6.609, 4.206], [9.49, 9.339, 4.226], [7.427, 6.565, 4.23], [7.232, 0.273, 4.261], [1.631, 9.395, 4.302], [1.142, 3.917, 4.402], [7.762, 3.068, 4.436], [8.35, 1.5, 4.583], [0.922, 7.84, 4.628], [7.85, 9.495, 4.861], [3.59, 1.934, 4.909], [8.939, 6.819, 5.06], [6.018, 6.035, 5.082], [0.775, 10.541, 5.269], [3.588, 7.161, 5.469], [1.164, 5.246, 5.554], [0.424, 2.97, 5.571], [1.85, 6.815, 5.665], [4.874, 2.335, 5.835], [2.588, 1.441, 6.069], [8.107, 3.356, 6.133], [8.503, 1.684, 6.304], [9.365, 4.446, 6.44], [9.002, 6.091, 6.548], [0.161, 4.258, 6.594], [7.649, 9.655, 6.616], [1.459, 0.439, 6.61], [6.163, 5.465, 6.73], [6.686, 3.827, 6.952], [3.834, 7.179, 7.191], [7.768, 0.534, 7.255], [2.45, 10.034, 7.278], [10.336, 6.604, 7.296], [5.57, 2.562, 7.292], [2.104, 7.258, 7.349], [7.524, 6.305, 7.395], [4.797, 5.891, 7.499], [0.436, 1.039, 7.892], [6.267, 1.102, 7.966], [1.81, 8.778, 8.079], [4.387, 8.371, 8.158], [0.421, 4.015, 8.327], [0.139, 9.105, 8.085], [7.959, 9.213, 8.334], [4.616, 3.348, 8.326], [8.804, 10.729, 8.536], [10.425, 7.636, 8.558], [0.838, 2.414, 8.875], [10.47, 10.611, 8.686], [8.825, 7.914, 8.976], [7.999, 6.415, 9.04], [2.456, 2.225, 9.344], [6.64, 9.344, 9.443], [5.929, 0.19, 9.463], [8.985, 5.158, 9.77], [3.986, 8.98, 9.677], [10.749, 5.07, 9.719], [3.684, 3.369, 9.62], [2.309, 8.679, 9.733], [0.366, 6.738, 9.709], [4.315, 10.69, 9.779], [10.915, 2.149, 10.277], [3.175, 4.815, 10.117], [6.878, 6.463, 10.31], [10.73, 10.475, 10.316], [3.245, 1.129, 10.442], [1.369, 7.672, 10.788], [6.615, 1.049, 10.685], [6.447, 8.11, 10.733], [7.719, 5.069, 11.004], [4.358, 2.429, 10.92], [6.733, 3.771, 10.948], [4.773, 8.213, 10.968], [0.333, 0.878, 11.248], [0.608, 4.573, 11.169], [2.248, 5.014, 11.481], [2.016, 0.676, 11.545], [6.011, 2.378, 11.41], [2.343, 6.682, 11.798], [0.708, 9.594, 2.0], [6.426, 8.573, 3.28], [3.106, 3.447, 3.18], [6.286, 0.528, 4.525], [7.761, 3.693, 3.649], [10.115, 7.177, 2.79], [3.903, 5.499, 3.486], [4.85, 7.588, 3.139], [7.608, 5.787, 2.981], [3.095, 9.39, 4.338], [0.412, 4.178, 3.15], [4.053, 0.94, 3.923], [4.242, 7.465, 11.414], [2.208, 6.923, 12.777], [2.283, 10.743, 12.231], [0.335, 3.676, 11.549], [0.475, 8.47, 11.901], [10.777, 9.108, 11.51], [7.34, 8.539, 12.037], [7.753, 7.803, 12.511], [8.303, 5.276, 12.588], [8.075, 4.568, 13.276], [9.274, 5.559, 12.686], [10.496, 0.974, 12.672], [9.538, 0.863, 12.68], [2.839, 4.15, 12.723], [3.351, 3.37, 12.435], [6.308, 2.182, 13.078], [5.913, 2.841, 13.739], [6.256, 1.241, 13.452]], "held_atoms": [0, 1, 2, 3, 4, 5, 6, 7, 8, 9, 10, 11, 12, 13, 14, 15, 16, 17, 18, 19, 20, 21, 22, 23, 24, 25, 26, 27, 28, 29, 30, 85, 86, 87, 88, 89, 90, 91, 92, 93, 94, 95, 96], "kicked_atoms": [77], "direction_of_the_kick": [0, 0, 1], "moves_of_over_0.2_Å_by_the_end_of_the_trial_at_17.06_eV": {"Si 56": [-0.06, -0.17, 0.14], "N 60": [-0.01, -0.08, 0.24], "N 69": [0.01, -0.06, 0.2], "O 73": [0.0, 0.2, 0.11], "Si 75": [0.31, 0.3, 0.44], "N 76": [-0.04, 0.02, 0.26], "O 77": [-0.49, 0.82, 4.34], "Si 83": [-0.21, -0.42, 0.63], "H 104": [0.39, 0.18, -0.37], "N 105": [0.81, 0.91, -0.15], "H 106": [0.81, 1.72, 0.15], "H 107": [0.85, 0.52, -0.34], "N 112": [-0.69, -1.54, 0.09], "H 113": [-0.2, -1.77, 0.36], "H 114": [0.01, -1.38, -0.4]}}, "run_times": ["r²SCAN relaxation in VASP (115 atoms): 562 s on 32 vCPUs (Intel Xeon).", "single point in VASP (r²SCAN), 5 runs (114 to 115 atoms): 48 to 678 s each on 32 vCPUs (AMD EPYC, Intel Xeon).", "single points of a free atom or molecule in VASP, in several spin states (r²SCAN) (1 atoms): 37 s on 16 vCPUs (AMD EPYC).", "a leg of a r²SCAN trajectory in VASP, 7 runs (115 atoms): 1,414 to 4,720 s each on 32 vCPUs (AMD EPYC, Intel Xeon).", "single points in VASP (r²SCAN, r²SCAN+rVV10, PBEsol, RPBE), 2 runs (114 to 115 atoms): 89 to 100 s each on 32 vCPUs (AMD EPYC, Intel Xeon).", "single points of a free atom or molecule in VASP, in several spin states (r²SCAN, r²SCAN+rVV10, PBEsol, RPBE) (1 atoms): 45 s on 16 vCPUs (AMD EPYC).", "r²SCAN single point in VASP, with Bader's charges by critic2 (115 atoms): 102 s on 32 vCPUs (AMD EPYC).", "single points in VASP (r²SCAN, HSE06), 2 runs (114 to 115 atoms): 269 to 320 s each on 32 vCPUs (AMD EPYC).", "single points of a free atom or molecule in VASP, in several spin states (r²SCAN, HSE06) (1 atoms): 55 s on 16 vCPUs (AMD EPYC)."]}